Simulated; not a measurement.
{"formula": "NbFeSb", "space_group": "F-43m", "property": "vacancy", "of": {"defect": "Sb vacancy", "ends_as": "Nb on Sb's site beside a vacancy of Nb", "charge": 0}, "method": {"name": "r²SCAN supercell, relaxed in a fixed cell", "program": "dft", "known_error": "In 25 pure metals the vacancy's energy was 0.3 eV from the measured one on average and up to 1.1 eV off, and five vacancies other than O's in compounds with a gap were 0.2 to 1.1 eV too low; no alloy or metallic compound was checked, and of magnetic compounds only two oxides, whose O vacancies were 0.3 and 0.9 eV too high."}, "notes": ["It is in a supercell of 60 atoms that repeats every 11.1 Å.", "In the compound the chemical potential of Sb is at most its element's, and wherever it is lower, the vacancy costs less by as much.", "Only the neutral defect was calculated, though in a crystal with a gap a charged one may cost less.", "The values leave out spin–orbit coupling."], "caution": "The crystal's structure or ground state is in some doubt; see the notes after the results.", "values": {"formation_energy_with_its_atom_put_in_its_element_eV": 5.36, "the_same_with_no_atom_moved_eV": 6.36, "element_as": "rhombohedral Sb (space group R-3m)", "change_of_net_moment_muB": 1.0}, "structure": {"cell": {"a": 5.925}, "sites": [["Nb", "4a", 0, 0, 0], ["Fe", "4c", 0.25, 0.25, 0.25], ["Sb", "4b", 0.5, 0.5, 0.5]], "relaxed_in": "r²SCAN", "starting_structure": "a calculated one from the Materials Project"}, "ground_state": {"method": "r²SCAN", "program": "dft", "energy_above_hull_meV_per_atom": 0, "magnetic_order": "none"}, "notes_on_the_results": {"notes": ["Relaxing moves the nearest atoms: 4 Fe by 0.07 to 0.19 Å inwards; 6 Nb by between 2.57 Å inwards and 0.03 Å outwards. One Nb atom moves into the empty site and leaves its own, so the defect is an antisite beside a vacancy of Nb. The distances that shorten by 0.4 Å or more, to under 3.6 Å, are 2 Fe–Nb from 4.91 to 2.61 Å, 4 Nb–Nb from 4.19 to 3.02 Å and 1 Nb–Nb from 5.92 to 3.22 Å.", "The crystal's gap in r²SCAN is 0.74 eV, and the vacancy leaves 3.0 empty states in it, about 0.4 eV above the valence band. Its filled levels lie in the valence band or near it, so any electrons that it frees lie that low, which doesn't rule out a deep donor.", "A learned potential (PET-OMat) gave DFT its first guess, and found no other low minimum by pushing the atoms around this vacancy. The potential also relaxed nearby atoms of other elements into the empty site. Only its lowest result was a further starting structure for DFT, with one Nb moved in from 3.0 Å away. That led to the lowest form. No run began with a new bond between the anions around the site that the Nb left, which might lower the form with the moved Nb. A form with the site still empty could persist behind a barrier, which wasn't calculated. Such a search can miss a still lower form. Also relaxed: the same site from its first guess, 0.93 eV higher (its largest move is Nb's 0.05 Å and its highest filled level lies about 0.2 eV above the valence band).", "The remaining notes are on the crystal's structure and ground state.", "Without spin–orbit coupling, a narrow gap in r²SCAN of a compound of Sb, Te, Hg or Tl can be too wide as well as too narrow."]}, "run_times": {"this_property": ["The learned potential PET-OMat, relaxations of a supercell with a vacancy (59 atoms, 1 defect position): 30 s on 16 vCPUs (AMD EPYC).", "r²SCAN relaxation in a fixed cell, 2 runs (59 atoms, 2×2×2 k-mesh): 22 s (5 steps) and 72 s (spin-polarised, 4 steps) on 16 vCPUs (AMD EPYC).", "r²SCAN single point, 4 runs (59 atoms, spin-polarised): from 45 s (2×2×2 k-mesh) to 3.2 min (45 k-points) on 16 vCPUs (AMD EPYC), summing to 5.6 min.", "r²SCAN single point, 2 runs (3 atoms): 5 s (160 k-points) and 10 s (900 k-points) on 4 vCPUs (AMD EPYC).", "r²SCAN relaxation in a fixed cell, 3 runs (2×2×2 k-mesh): from 6.2 min (59 atoms, 7 steps) to 29 min (59 atoms, spin-polarised, 7 steps) on 4 vCPUs (Intel Xeon), summing to 42 min.", "r²SCAN single point, 6 runs (59 atoms, 2×2×2 k-mesh, spin-polarised): 4.3 to 11 min each on 4 vCPUs (Intel Xeon), summing to 42 min.", "r²SCAN single point (59 atoms, 45 k-points, spin-polarised): 11 min on 16 vCPUs (Intel Xeon).", "Together these used 10 vCPU-hours.", "Its runs, timed or not, include those on the perfect crystal, but not any shared ones behind its element's energy.", "Besides those, the learned potential PET-OMat, relaxations with an atom of another element moved into the empty site: 8 min on 16 vCPUs (AMD EPYC), for 64 vacancies at once."]}}